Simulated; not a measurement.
{"formula": "Ga2AlCrO6", "space_group": "R3", "property": "Bader charges", "method": {"name": "r²SCAN+U (U = 1 eV on Cr), with Bader's analysis of the density", "program": "our DFT code", "known_error": "In our tests on over 100 crystals, our DFT code's and VASP's mean charges of an element differed by 0.01 e in the median, and by about 0.3 e at most, in perchlorates, where our DFT code's match a calculation with all the electrons."}, "notes": ["A Bader charge is not an oxidation state: in a salt it's usually smaller, and in an alloy it also counts how the atoms share the space.", "Our own script averages the atoms' charges, and gives any maximum of the density on a bond between two like atoms of a non-metal or metalloid to those atoms.", "The remaining notes are on the crystal's structure and ground state.", "In our tests on oxides, the gap in r²SCAN with a U missed measured ones by 0.5 eV on average, and was about as often too wide as too narrow.", "r²SCAN+U can choose the wrong magnetic order, or give one to a crystal that really has none."], "structure": {"cell": {"a": 4.935, "c": 13.35}, "sites": [["Ga", "3a", 0, 0, 0], ["Ga", "3a", 0, 0, 0.4992], ["Al", "3a", 0, 0, 0.2069], ["Cr", "3a", 0, 0, 0.7055], ["O", "9b", 0.0292, 0.3488, 0.2741], ["O", "9b", 0.0373, 0.6712, 0.7772]], "relaxed_in": "r²SCAN+U (U = 1 eV on Cr)", "starting_structure": "a calculated one from the Alexandria database"}, "values": {"mean_charges_e": {"Ga": 1.99, "Al": 2.59, "Cr": 1.88, "O": -1.41}, "mean_basin_volumes_Å3": {"Ga": 7.1, "Al": 3.2, "Cr": 7.6, "O": 11.5}}, "ground_state": {"method": "r²SCAN+U", "program": "our DFT code", "energy_above_hull_meV_per_atom": 20, "magnetic_order": "antiferromagnetic"}, "run_times": {"this_property": ["Our DFT code, r²SCAN+U single point with Bader charges (20 atoms, 256 k-points, spin-polarised): 48 s on 16 vCPUs (AMD EPYC)."]}}